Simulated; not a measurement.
{"formula": "Pd8BiSb2", "space_group": "P-1", "property": "Bader charges", "method": {"name": "r²SCAN, with Bader's analysis of the density", "program": "our DFT code", "known_error": "In our tests on over 100 crystals, our DFT code's and VASP's mean charges of an element differed by 0.01 e in the median, and by about 0.3 e at most, in perchlorates, where our DFT code's match a calculation with all the electrons."}, "notes": ["Sites are numbered by element in the order of the structure's list, and are given only where an element's atoms differ by 0.05 e or more.", "A Bader charge is not an oxidation state: in a salt it's usually smaller, and in an alloy it also counts how the atoms share the space.", "Our own script averages the atoms' charges, and gives any maximum of the density on a bond between two like atoms of a non-metal or metalloid to those atoms.", "Electrons between the atoms, as in an electride, count as an atom's unless the density has a maximum there.", "The values leave out spin–orbit coupling."], "values": {"mean_charges_e": {"Pd": -0.23, "Bi": 0.6, "Sb": 0.64}, "charges_of_unlike_sites_e": {"Pd1": -0.24, "Pd2": -0.24, "Pd3": -0.28, "Pd4": -0.17}, "mean_basin_volumes_Å3": {"Pd": 17.1, "Bi": 20.4, "Sb": 17.1}}, "structure": {"cell": {"a": 4.892, "b": 5.773, "c": 7.613, "alpha": 108.57, "beta": 105.94, "gamma": 96.57}, "sites": [["Pd", "2i", 0.1951, 0.9465, 0.3799], ["Pd", "2i", 0.2026, 0.4519, 0.3549], ["Pd", "2i", 0.2722, 0.6272, 0.026], ["Pd", "2i", 0.372, 0.8723, 0.7606], ["Bi", "1a", 0, 0, 0], ["Sb", "2i", 0.2981, 0.3574, 0.6813]], "relaxed_in": "r²SCAN", "starting_structure": "a calculated one from the Alexandria database"}, "ground_state": {"method": "r²SCAN", "program": "our DFT code", "energy_above_hull_meV_per_atom": 11, "magnetic_order": "none"}, "run_times": {"this_property": ["Our DFT code, r²SCAN single point with Bader charges (11 atoms, 560 k-points): 33 s on 16 vCPUs (AMD EPYC)."]}}